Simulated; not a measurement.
{"formula": "Ni3PdAl4", "space_group": "P4/mmm", "property": "orbital make-up of the electronic states", "method": {"name": "r²SCAN, with Löwdin's projections of the states", "program": "our DFT code", "known_error": "In our tests on 61 crystals, our DFT code and VASP agreed within 0.05 eV on a centre and 1 point on a share nine times in ten, but another choice of orbitals often changes a share by 10 to 60% of itself, and typically moves a centre by 0.1 eV, or by 0.3 for an early metal's d and 0.7 for a metal's p."}, "notes": ["Our DFT code projects the states on free atoms' orbitals, made orthogonal by Löwdin's method, and our own script averages over energy, so counts and shares are approximate.", "A shell's centre is the mean energy of the middle 80% of its filled states, over all its element's atoms, and its marks are the means around their 10% and 90% points. Its count includes its share of the bonds, so a formally empty shell has one too.", "Energies are from the Fermi level, and states are counted down to −12 eV, or −17 for Al 3p. A shell may have gaps between its marks, so its centre is a mean and needn't be a level. Weight in a distant band can pull a mark far out, and the centre too.", "Densities of states are of both spins, and are converged to about 5%, except beside narrow peaks and in dips. Those at the Fermi level are averaged over about 0.1 eV, so beside a steep edge they take in its tail.", "The rest of the states lies in shells that aren't named, such as most elements' outer s, or in no orbital, as between the atoms. Most metals' empty p shells aren't projected on, so their neighbours' counts and shares take in part of that weight."], "structure": {"cell": {"a": 4.11, "c": 5.872}, "sites": [["Ni", "1a", 0, 0, 0], ["Ni", "1b", 0, 0, 0.5], ["Ni", "1c", 0.5, 0.5, 0], ["Pd", "1d", 0.5, 0.5, 0.5], ["Al", "4i", 0, 0.5, 0.2392]], "relaxed_in": "r²SCAN", "starting_structure": "a calculated one from the Alexandria database"}, "values": {"filled_shells": {"Ni 3d": {"electrons_per_atom": 9.0, "centre_eV": -2.29, "lower_mark_eV": -3.9, "upper_mark_eV": -1.0}, "Pd 4d": {"electrons_per_atom": 9.3, "centre_eV": -4.59, "lower_mark_eV": -6.4, "upper_mark_eV": -2.3}, "Al 3p": {"electrons_per_atom": 2.3, "centre_eV": -4.52, "lower_mark_eV": -8.4, "upper_mark_eV": -1.2}}, "states_at_the_fermi_level_per_eV_per_atom": 0.37, "mean_states_per_eV_per_atom_in_ranges_from_the_fermi_level": {"−1.5 to 0 eV": 0.47, "−0.3 to 0 eV": 0.44, "0 to 0.3 eV": 0.34, "0 to 1.5 eV": 0.24}, "shares_at_the_fermi_level_percent": {"Ni 3d": 46, "Al 3p": 33, "Pd 4d": 6, "the rest": 14}, "states_at_the_fermi_level_per_eV_per_atom_of_its_element": {"Ni 3d": 0.46, "Pd 4d": 0.19, "Al 3p": 0.25}}, "ground_state": {"method": "r²SCAN", "program": "our DFT code", "energy_above_hull_meV_per_atom": 33, "magnetic_order": "none"}, "notes_on_the_results": {"notes": ["Within 1.5 eV of the Fermi level the density of states, per eV and atom and averaged over about 0.1 eV, is highest (0.83) at −0.65 eV. It stays above half of that from −0.88 to −0.12 eV. Within 1.5 eV of the Fermi level it is lowest (0.16) at the upper end of that range."]}, "run_times": {"this_property": ["Our DFT code, r²SCAN single point with density of states (8 atoms, 486 k-points, 2,816-point k-mesh for the density of states): 33 s on 4 vCPUs (AMD EPYC)."]}}